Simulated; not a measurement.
{"material": "amorphous Al₀.₇Mg₀.₃O₁.₃₅ on GaN", "family": "amorphous insulators on GaN and silicon carbide", "design": {"channel": "GaN", "host": "Al", "guest": "Mg", "share": 0.3, "nitrogen": 0}, "what": "one periodic stack of amorphous Al₀.₇Mg₀.₃O₁.₃₅ and GaN(0001), with two interfaces", "formula": "Al40Ga120Mg17H18N120O86", "method": "Quenched from the melt with the learned potential PET-MAD, and partly relaxed in r²SCAN with the channel's inner planes held. The barriers use this stack's line-up, HSE06 edges for the channel, and dielectric-dependent PBE0 edges for the vibrating glass. The channel is two mirrored halves, whose backs are capped with hydrogen and face each other across a gap.", "check_against_measurements": {"summary": "Barriers for holes were compared with 18 photoemission values from three groups, mostly of simple oxides on GaN. A change of insulator within one group's values was 0.63 eV off, against 1.03 eV for predicting no change, but among the metal oxides alone it was hardly better than predicting no change. Barriers for electrons failed the same check (1.6 eV off, no better than no change), and oxynitrides, the interface's own dipole and the other properties are unchecked.", "properties": {"barrier for holes": {"bar": "missed, with an error in a change of 0.63 eV, where 0.5 was allowed and predicting no change gives 1.03", "least_change_taken_as_resolved": "0.65 eV"}}, "failed": {"barrier for electrons": "an error in a change of 1.63 eV, against a bar of 0.50 and 1.60 for predicting no change"}}, "known_limit": "Against 12 measured cases on GaN and SiC, ten of this method's conduction edges were within about 0.8 eV, as often high as low. MgO's was about 3 eV too low, and that of an oxide of Al and Ti 1.5 eV too high. So a change in the barrier for electrons between insulators was no better than predicting none.", "caveats": ["By our own rule, a cell is partly crystallised if its cations' strongest Bragg peak is over half a perfect crystal's. Glassy ones have 0.15 to 0.4 of it, and some lie between.", "The hybrid's gaps of these glasses can miss those of real films by about 2 eV either way. Silica's is 9.9 eV against a measured 8.9 (Afanas'ev and Stesmans, 2000), and MgO's barriers on GaN are 2.3 eV for holes and 0.1 for electrons, against a measured 1.2 and 2.8 (Supardan and colleagues, 2019)."], "against_photoemission": "This very pair wasn't compared. In the check's Al₂O₃ on GaN, the insulator's conduction edge over the channel's valence edge is 0.13 eV above the median of 3 series of measurements (whose values span 0.8 eV), and the barrier for holes is within 0.1 eV of the median of 2 series of measurements (whose values span 0.8 eV). This design may miss by another amount.", "quench_ps": 13.8, "partly_crystallised": false, "strongest_bragg_peak_of_the_cations": 0.214, "barriers_ev": {"electrons": 2.043, "holes": 1.758}, "r2scan_gap_at_one_k_point_ev": 1.826, "largest_force_left_ev_angstrom": 0.109, "structure_from_learned_potential": {"lattice_angstrom": [[9.567, 5.524, 0.0], [-9.567, 5.524, 0.0], [0.0, 0.0, 46.264]], "sites_fractional": [["Ga", 0.0006, 0.5038, 0.607], ["Ga", 0.1759, 0.8444, 0.6076], ["Ga", 0.9979, 0.0037, 0.6045], ["Ga", 0.1647, 0.3314, 0.6059], ["Ga", 0.3333, 0.6669, 0.6074], ["Ga", 0.3393, 0.1797, 0.6055], ["Ga", 0.5116, 0.5144, 0.6046], ["Ga", 0.6655, 0.8412, 0.6081], ["Ga", 0.5032, 0.0072, 0.6058], ["Ga", 0.6731, 0.3399, 0.604], ["Ga", 0.8429, 0.6788, 0.6091], ["Ga", 0.83, 0.1677, 0.606], ["N", 0.1699, 0.6736, 0.5941], ["N", 0.3377, 0.0106, 0.5932], ["N", 0.1687, 0.1687, 0.5919], ["N", 0.335, 0.5009, 0.5932], ["N", 0.4978, 0.8355, 0.593], ["N", 0.5057, 0.3424, 0.5916], ["N", 0.679, 0.6828, 0.5929], ["N", 0.8305, 0.0028, 0.5922], ["N", 0.6678, 0.171, 0.5914], ["N", 0.8382, 0.5112, 0.5929], ["N", 0.0082, 0.8398, 0.593], ["N", 0.9994, 0.3353, 0.5927], ["Ga", 0.1672, 0.6678, 0.551], ["Ga", 0.3336, 0.001, 0.5505], ["Ga", 0.1671, 0.1669, 0.5499], ["Ga", 0.3334, 0.5001, 0.5505], ["Ga", 0.5, 0.8331, 0.5507], ["Ga", 0.5006, 0.3342, 0.5497], ["Ga", 0.6697, 0.6698, 0.5506], ["Ga", 0.8321, 0.9998, 0.5502], ["Ga", 0.6669, 0.1669, 0.5497], ["Ga", 0.8345, 0.5025, 0.5506], ["Ga", 0.0009, 0.8333, 0.5507], ["Ga", 0.9995, 0.3333, 0.5505], ["N", 0.0, 0.5, 0.5365], ["N", 0.1667, 0.8333, 0.5365], ["N", 0.0, 0.0, 0.5365], ["N", 0.1667, 0.3333, 0.5365], ["N", 0.3333, 0.6667, 0.5365], ["N", 0.3333, 0.1667, 0.5365], ["N", 0.5, 0.5, 0.5365], ["N", 0.6667, 0.8333, 0.5365], ["N", 0.5, 0.0, 0.5365], ["N", 0.6667, 0.3333, 0.5365], ["N", 0.8333, 0.6667, 0.5365], ["N", 0.8333, 0.1667, 0.5365], ["Ga", 0.0, 0.5, 0.4942], ["Ga", 0.1667, 0.8333, 0.4942], ["Ga", 0.0, 0.0, 0.4942], ["Ga", 0.1667, 0.3333, 0.4942], ["Ga", 0.3333, 0.6667, 0.4942], ["Ga", 0.3333, 0.1667, 0.4942], ["Ga", 0.5, 0.5, 0.4942], ["Ga", 0.6667, 0.8333, 0.4942], ["Ga", 0.5, 0.0, 0.4942], ["Ga", 0.6667, 0.3333, 0.4942], ["Ga", 0.8333, 0.6667, 0.4942], ["Ga", 0.8333, 0.1667, 0.4942], ["N", 0.1667, 0.6667, 0.4804], ["N", 0.3333, 1.0, 0.4804], ["N", 0.1667, 0.1667, 0.4804], ["N", 0.3333, 0.5, 0.4804], ["N", 0.5, 0.8333, 0.4804], ["N", 0.5, 0.3333, 0.4804], ["N", 0.6667, 0.6667, 0.4804], ["N", 0.8333, 1.0, 0.4804], ["N", 0.6667, 0.1667, 0.4804], ["N", 0.8333, 0.5, 0.4804], ["N", 0.0, 0.8333, 0.4804], ["N", 1.0, 0.3333, 0.4804], ["Ga", 0.1667, 0.6667, 0.4381], ["Ga", 0.3333, 1.0, 0.4381], ["Ga", 0.1667, 0.1667, 0.4381], ["Ga", 0.3333, 0.5, 0.4381], ["Ga", 0.5, 0.8333, 0.4381], ["Ga", 0.5, 0.3333, 0.4381], ["Ga", 0.6667, 0.6667, 0.4381], ["Ga", 0.8333, 1.0, 0.4381], ["Ga", 0.6667, 0.1667, 0.4381], ["Ga", 0.8333, 0.5, 0.4381], ["Ga", 0.0, 0.8333, 0.4381], ["Ga", 1.0, 0.3333, 0.4381], ["N", 0.0, 0.5, 0.4242], ["N", 0.1667, 0.8333, 0.4242], ["N", 0.0, 0.0, 0.4242], ["N", 0.1667, 0.3333, 0.4242], ["N", 0.3333, 0.6667, 0.4242], ["N", 0.3333, 0.1667, 0.4242], ["N", 0.5, 0.5, 0.4242], ["N", 0.6667, 0.8333, 0.4242], ["N", 0.5, 0.0, 0.4242], ["N", 0.6667, 0.3333, 0.4242], ["N", 0.8333, 0.6667, 0.4242], ["N", 0.8333, 0.1667, 0.4242], ["Ga", 0.0, 0.5, 0.3819], ["Ga", 0.1667, 0.8333, 0.3819], ["Ga", 0.0, 0.0, 0.3819], ["Ga", 0.1667, 0.3333, 0.3819], ["Ga", 0.3333, 0.6667, 0.3819], ["Ga", 0.3333, 0.1667, 0.3819], ["Ga", 0.5, 0.5, 0.3819], ["Ga", 0.6667, 0.8333, 0.3819], ["Ga", 0.5, 0.0, 0.3819], ["Ga", 0.6667, 0.3333, 0.3819], ["Ga", 0.8333, 0.6667, 0.3819], ["Ga", 0.8333, 0.1667, 0.3819], ["N", 0.1667, 0.6667, 0.3681], ["N", 0.3333, 1.0, 0.3681], ["N", 0.1667, 0.1667, 0.3681], ["N", 0.3333, 0.5, 0.3681], ["N", 0.5, 0.8333, 0.3681], ["N", 0.5, 0.3333, 0.3681], ["N", 0.6667, 0.6667, 0.3681], ["N", 0.8333, 1.0, 0.3681], ["N", 0.6667, 0.1667, 0.3681], ["N", 0.8333, 0.5, 0.3681], ["N", 0.0, 0.8333, 0.3681], ["N", 1.0, 0.3333, 0.3681], ["H", 0.3333, 1.0, 0.346], ["H", 0.1667, 0.1667, 0.346], ["H", 0.3333, 0.5, 0.346], ["H", 0.5, 0.8333, 0.346], ["H", 0.6667, 0.6667, 0.346], ["H", 0.6667, 0.1667, 0.346], ["H", 0.8333, 0.5, 0.346], ["H", 0.0, 0.8333, 0.346], ["H", 1.0, 0.3333, 0.346], ["Ga", 0.0039, 0.5031, 0.0001], ["Ga", 0.1725, 0.8348, 0.0027], ["Ga", 0.0038, 0.0027, 0.9999], ["Ga", 0.1655, 0.3332, 0.9978], ["Ga", 0.336, 0.6653, 0.9983], ["Ga", 0.3352, 0.1623, 0.0001], ["Ga", 0.4983, 0.4917, 0.9971], ["Ga", 0.6672, 0.8284, 0.0027], ["Ga", 0.5021, 0.9989, 0.0008], ["Ga", 0.6724, 0.3274, 0.0003], ["Ga", 0.8306, 0.6601, 0.0023], ["Ga", 0.8358, 0.1634, 0.0002], ["N", 0.1724, 0.6663, 0.0141], ["N", 0.3396, 0.0025, 0.0155], ["N", 0.1697, 0.1678, 0.0134], ["N", 0.3361, 0.4977, 0.0117], ["N", 0.5005, 0.8306, 0.014], ["N", 0.5038, 0.331, 0.0119], ["N", 0.661, 0.6579, 0.0141], ["N", 0.8359, 0.9954, 0.0142], ["N", 0.6691, 0.1628, 0.0148], ["N", 0.8342, 0.496, 0.0151], ["N", 0.9987, 0.8318, 0.0133], ["N", 0.0009, 0.3339, 0.0133], ["Ga", 0.1677, 0.6661, 0.0562], ["Ga", 0.3349, 0.0011, 0.0569], ["Ga", 0.1672, 0.1674, 0.0558], ["Ga", 0.334, 0.4998, 0.055], ["Ga", 0.4992, 0.8328, 0.0562], ["Ga", 0.5009, 0.3336, 0.0554], ["Ga", 0.6651, 0.6647, 0.0564], ["Ga", 0.8341, 0.9999, 0.0564], ["Ga", 0.667, 0.1661, 0.0564], ["Ga", 0.8336, 0.4988, 0.0566], ["Ga", 0.9997, 0.8336, 0.0561], ["Ga", 0.0004, 0.3336, 0.0557], ["N", 0.0, 0.5, 0.07], ["N", 0.1667, 0.8333, 0.07], ["N", 0.0, 0.0, 0.07], ["N", 0.1667, 0.3333, 0.07], ["N", 0.3333, 0.6667, 0.07], ["N", 0.3333, 0.1667, 0.07], ["N", 0.5, 0.5, 0.07], ["N", 0.6667, 0.8333, 0.07], ["N", 0.5, 0.0, 0.07], ["N", 0.6667, 0.3333, 0.07], ["N", 0.8333, 0.6667, 0.07], ["N", 0.8333, 0.1667, 0.07], ["Ga", 0.0, 0.5, 0.1123], ["Ga", 0.1667, 0.8333, 0.1123], ["Ga", 0.0, 0.0, 0.1123], ["Ga", 0.1667, 0.3333, 0.1123], ["Ga", 0.3333, 0.6667, 0.1123], ["Ga", 0.3333, 0.1667, 0.1123], ["Ga", 0.5, 0.5, 0.1123], ["Ga", 0.6667, 0.8333, 0.1123], ["Ga", 0.5, 0.0, 0.1123], ["Ga", 0.6667, 0.3333, 0.1123], ["Ga", 0.8333, 0.6667, 0.1123], ["Ga", 0.8333, 0.1667, 0.1123], ["N", 0.1667, 0.6667, 0.1261], ["N", 0.3333, 1.0, 0.1261], ["N", 0.1667, 0.1667, 0.1261], ["N", 0.3333, 0.5, 0.1261], ["N", 0.5, 0.8333, 0.1261], ["N", 0.5, 0.3333, 0.1261], ["N", 0.6667, 0.6667, 0.1261], ["N", 0.8333, 1.0, 0.1261], ["N", 0.6667, 0.1667, 0.1261], ["N", 0.8333, 0.5, 0.1261], ["N", 0.0, 0.8333, 0.1261], ["N", 1.0, 0.3333, 0.1261], ["Ga", 0.1667, 0.6667, 0.1684], ["Ga", 0.3333, 1.0, 0.1684], ["Ga", 0.1667, 0.1667, 0.1684], ["Ga", 0.3333, 0.5, 0.1684], ["Ga", 0.5, 0.8333, 0.1684], ["Ga", 0.5, 0.3333, 0.1684], ["Ga", 0.6667, 0.6667, 0.1684], ["Ga", 0.8333, 1.0, 0.1684], ["Ga", 0.6667, 0.1667, 0.1684], ["Ga", 0.8333, 0.5, 0.1684], ["Ga", 0.0, 0.8333, 0.1684], ["Ga", 1.0, 0.3333, 0.1684], ["N", 0.0, 0.5, 0.1823], ["N", 0.1667, 0.8333, 0.1823], ["N", 0.0, 0.0, 0.1823], ["N", 0.1667, 0.3333, 0.1823], ["N", 0.3333, 0.6667, 0.1823], ["N", 0.3333, 0.1667, 0.1823], ["N", 0.5, 0.5, 0.1823], ["N", 0.6667, 0.8333, 0.1823], ["N", 0.5, 0.0, 0.1823], ["N", 0.6667, 0.3333, 0.1823], ["N", 0.8333, 0.6667, 0.1823], ["N", 0.8333, 0.1667, 0.1823], ["Ga", 0.0, 0.5, 0.2246], ["Ga", 0.1667, 0.8333, 0.2246], ["Ga", 0.0, 0.0, 0.2246], ["Ga", 0.1667, 0.3333, 0.2246], ["Ga", 0.3333, 0.6667, 0.2246], ["Ga", 0.3333, 0.1667, 0.2246], ["Ga", 0.5, 0.5, 0.2246], ["Ga", 0.6667, 0.8333, 0.2246], ["Ga", 0.5, 0.0, 0.2246], ["Ga", 0.6667, 0.3333, 0.2246], ["Ga", 0.8333, 0.6667, 0.2246], ["Ga", 0.8333, 0.1667, 0.2246], ["N", 0.1667, 0.6667, 0.2384], ["N", 0.3333, 1.0, 0.2384], ["N", 0.1667, 0.1667, 0.2384], ["N", 0.3333, 0.5, 0.2384], ["N", 0.5, 0.8333, 0.2384], ["N", 0.5, 0.3333, 0.2384], ["N", 0.6667, 0.6667, 0.2384], ["N", 0.8333, 1.0, 0.2384], ["N", 0.6667, 0.1667, 0.2384], ["N", 0.8333, 0.5, 0.2384], ["N", 0.0, 0.8333, 0.2384], ["N", 1.0, 0.3333, 0.2384], ["H", 0.3333, 1.0, 0.2604], ["H", 0.1667, 0.1667, 0.2604], ["H", 0.3333, 0.5, 0.2604], ["H", 0.5, 0.8333, 0.2604], ["H", 0.6667, 0.6667, 0.2604], ["H", 0.6667, 0.1667, 0.2604], ["H", 0.8333, 0.5, 0.2604], ["H", 0.0, 0.8333, 0.2604], ["H", 1.0, 0.3333, 0.2604], ["Al", 0.5264, 0.8423, 0.9453], ["O", 0.1412, 0.8064, 0.7457], ["O", 0.0457, 0.8252, 0.6972], ["Mg", 0.6744, 0.1579, 0.8342], ["O", 0.2502, 0.4395, 0.7756], ["O", 0.9333, 0.6712, 0.8147], ["O", 0.2005, 0.8725, 0.9648], ["Mg", 0.5241, 0.3628, 0.7664], ["Al", 0.8916, 0.6011, 0.8495], ["Mg", 0.8169, 0.8502, 0.8513], ["O", 0.4516, 0.7478, 0.8568], ["Al", 0.8119, 0.129, 0.8894], ["O", 0.5164, 0.7323, 0.7833], ["Al", 0.9246, 0.7725, 0.7289], ["O", 0.9878, 0.3231, 0.8041], ["O", 0.9476, 0.1294, 0.9102], ["O", 0.6549, 0.7979, 0.9617], ["Al", 0.7825, 0.6464, 0.7958], ["Al", 0.2465, 0.0877, 0.7839], ["Al", 0.54, 0.3738, 0.655], ["Mg", 0.1496, 0.2462, 0.7552], ["O", 0.7076, 0.3167, 0.9603], ["O", 0.3963, 0.4276, 0.8436], ["O", 0.0345, 0.5078, 0.7454], ["Al", 0.3619, 0.5579, 0.8595], ["Al", 0.0655, 0.7599, 0.7836], ["O", 0.7311, 0.9545, 0.8698], ["O", 0.1292, 0.6071, 0.6965], ["O", 0.6691, 0.3405, 0.6439], ["O", 0.4916, 0.735, 0.9132], ["O", 0.5492, 0.4105, 0.6919], ["Al", 0.7031, 0.4593, 0.7125], ["Al", 0.0128, 0.1086, 0.8215], ["Al", 0.1744, 0.0024, 0.7171], ["Mg", 0.8083, 0.3117, 0.6662], ["Mg", 0.5168, 0.8599, 0.7361], ["O", 0.8938, 0.709, 0.7649], ["O", 0.9655, 0.7646, 0.8679], ["O", 0.1395, 0.2974, 0.6456], ["Mg", 0.9897, 0.6348, 0.6724], ["O", 0.2244, 0.8097, 0.8459], ["O", 0.9805, 0.998, 0.6438], ["O", 0.9856, 0.3146, 0.6897], ["Al", 0.1642, 0.9895, 0.9453], ["Al", 0.0489, 0.9095, 0.6635], ["O", 0.2127, 0.5212, 0.8368], ["Al", 0.9849, 0.4395, 0.7114], ["Al", 0.3127, 0.6004, 0.919], ["Al", 0.1796, 0.6754, 0.7326], ["O", 0.1995, 0.6505, 0.908], ["O", 0.1582, 0.1776, 0.7966], ["O", 0.5006, 0.0054, 0.6454], ["O", 0.9455, 0.1841, 0.7504], ["Al", 0.4532, 0.4892, 0.707], ["Mg", 0.7055, 0.693, 0.6714], ["Al", 0.6625, 0.6507, 0.9438], ["Al", 0.6563, 0.0187, 0.671], ["O", 0.2741, 0.0761, 0.863], ["Al", 0.9132, 0.7316, 0.9048], ["O", 0.5761, 0.2436, 0.8526], ["O", 0.994, 0.4916, 0.6462], ["O", 0.3263, 0.1524, 0.9597], ["O", 0.0272, 0.0287, 0.9578], ["O", 0.5042, 0.0243, 0.7488], ["O", 0.7083, 0.194, 0.7907], ["Mg", 0.9502, 0.1391, 0.6679], ["Al", 0.4069, 0.8771, 0.8446], ["Al", 0.3991, 0.2914, 0.9331], ["O", 0.6594, 0.9794, 0.9202], ["O", 0.4908, 0.2579, 0.9056], ["O", 0.7103, 0.9243, 0.7528], ["O", 0.2272, 0.2075, 0.9166], ["O", 0.7912, 0.0091, 0.6946], ["Al", 0.2396, 0.2493, 0.6684], ["O", 0.0962, 0.2544, 0.8466], ["Al", 0.444, 0.1294, 0.8763], ["O", 0.6382, 0.4817, 0.7967], ["O", 0.1588, 0.3403, 0.9588], ["Mg", 0.6997, 0.3684, 0.8887], ["Al", 0.1337, 0.92, 0.8456], ["O", 0.3668, 0.2403, 0.6458], ["Al", 0.5267, 0.0879, 0.7844], ["O", 0.7715, 0.6434, 0.7113], ["O", 0.8447, 0.548, 0.9125], ["O", 0.9977, 0.5499, 0.9622], ["Al", 0.007, 0.357, 0.8428], ["Al", 0.8549, 0.0196, 0.7301], ["Al", 0.6923, 0.8603, 0.7889], ["O", 0.1442, 0.0845, 0.6853], ["O", 0.7972, 0.1444, 0.6457], ["O", 0.989, 0.5129, 0.8489], ["O", 0.846, 0.229, 0.857], ["O", 0.3376, 0.6796, 0.7402], ["O", 0.4299, 0.178, 0.7882], ["Al", 0.4732, 0.7352, 0.6688], ["Al", 0.6928, 0.1462, 0.9425], ["O", 0.7455, 0.2306, 0.9083], ["Mg", 0.5642, 0.4055, 0.8352], ["O", 0.7218, 0.5176, 0.8601], ["O", 0.325, 0.6403, 0.6475], ["O", 0.0095, 0.9781, 0.8417], ["O", 0.5316, 0.6586, 0.6935], ["Al", 0.1478, 0.6388, 0.8323], ["O", 0.9689, 0.9494, 0.7317], ["O", 0.0716, 0.8529, 0.9205], ["O", 0.36, 0.6896, 0.9583], ["O", 0.5019, 0.9838, 0.8159], ["O", 0.8887, 0.7219, 0.6498], ["O", 0.2342, 0.1235, 0.7466], ["O", 0.4698, 0.4914, 0.7446], ["O", 0.2865, 0.3849, 0.6932], ["O", 0.6467, 0.153, 0.6921], ["O", 0.7774, 0.7631, 0.9163], ["O", 0.1598, 0.9267, 0.8022], ["Al", 0.8574, 0.1842, 0.7831], ["O", 0.4811, 0.9825, 0.8763], ["O", 0.8261, 0.1307, 0.9615], ["O", 0.5044, 0.4751, 0.9517], ["Mg", 0.2438, 0.3707, 0.8151], ["O", 0.5335, 0.9989, 0.9612], ["O", 0.7486, 0.7707, 0.8118], ["O", 0.1476, 0.6618, 0.795], ["O", 0.6113, 0.3123, 0.7356], ["Al", 0.4019, 0.5905, 0.7627], ["Mg", 0.1544, 0.4716, 0.6668], ["Al", 0.0829, 0.1992, 0.9357], ["O", 0.3527, 0.0382, 0.702], ["O", 0.6351, 0.8387, 0.649], ["Al", 0.8311, 0.4912, 0.9481], ["Al", 0.5311, 0.1393, 0.7195], ["Mg", 0.101, 0.4824, 0.7805], ["Mg", 0.1344, 0.7156, 0.9376], ["Mg", 0.2423, 0.2599, 0.8746], ["O", 0.8463, 0.4581, 0.6971], ["O", 0.4674, 0.8696, 0.6894], ["O", 0.7795, 0.6115, 0.9636], ["O", 0.5668, 0.5352, 0.6428], ["Al", 0.5644, 0.8733, 0.8869], ["O", 0.3097, 0.476, 0.8937], ["Al", 0.3654, 0.9457, 0.6713], ["O", 0.8414, 0.039, 0.8039], ["O", 0.1969, 0.883, 0.6497], ["Mg", 0.8249, 0.9592, 0.9355]]}, "structure_after_r2scan": {"lattice_angstrom": [[9.567, 5.524, 0.0], [-9.567, 5.524, 0.0], [0.0, 0.0, 46.264]], "sites_fractional": [["Ga", 0.9974, 0.5004, 0.6075], ["Ga", 0.174, 0.8422, 0.6074], ["Ga", 0.9947, 0.9997, 0.6044], ["Ga", 0.1618, 0.3287, 0.6055], ["Ga", 0.3306, 0.6633, 0.6077], ["Ga", 0.3366, 0.1767, 0.6055], ["Ga", 0.5094, 0.5114, 0.605], ["Ga", 0.6626, 0.8382, 0.6084], ["Ga", 0.5005, 0.0041, 0.6061], ["Ga", 0.6701, 0.3367, 0.6044], ["Ga", 0.8404, 0.675, 0.6092], ["Ga", 0.8276, 0.1646, 0.6064], ["N", 0.1673, 0.6706, 0.5942], ["N", 0.3361, 0.0086, 0.5929], ["N", 0.1659, 0.1654, 0.5919], ["N", 0.3332, 0.4983, 0.5932], ["N", 0.4953, 0.8326, 0.5931], ["N", 0.5033, 0.3399, 0.5916], ["N", 0.6767, 0.6802, 0.5931], ["N", 0.8278, 0.0001, 0.5922], ["N", 0.6657, 0.1684, 0.5916], ["N", 0.8352, 0.5076, 0.5929], ["N", 0.0057, 0.8364, 0.5928], ["N", 0.9966, 0.3328, 0.5927], ["Ga", 0.1669, 0.6674, 0.5513], ["Ga", 0.3336, 0.001, 0.5505], ["Ga", 0.1668, 0.1665, 0.55], ["Ga", 0.3334, 0.4999, 0.5506], ["Ga", 0.4996, 0.8329, 0.5509], ["Ga", 0.5005, 0.3342, 0.5499], ["Ga", 0.6696, 0.6698, 0.5509], ["Ga", 0.8316, 0.9996, 0.5503], ["Ga", 0.6667, 0.1667, 0.5499], ["Ga", 0.8342, 0.5021, 0.5508], ["Ga", 0.0006, 0.8329, 0.5507], ["Ga", 0.999, 0.3331, 0.5506], ["N", 0.0, 0.5, 0.5365], ["N", 0.1667, 0.8333, 0.5365], ["N", 0.0, 0.0, 0.5365], ["N", 0.1667, 0.3333, 0.5365], ["N", 0.3333, 0.6667, 0.5365], ["N", 0.3333, 0.1667, 0.5365], ["N", 0.5, 0.5, 0.5365], ["N", 0.6667, 0.8333, 0.5365], ["N", 0.5, 0.0, 0.5365], ["N", 0.6667, 0.3333, 0.5365], ["N", 0.8333, 0.6667, 0.5365], ["N", 0.8333, 0.1667, 0.5365], ["Ga", 0.0, 0.5, 0.4942], ["Ga", 0.1667, 0.8333, 0.4942], ["Ga", 0.0, 0.0, 0.4942], ["Ga", 0.1667, 0.3333, 0.4942], ["Ga", 0.3333, 0.6667, 0.4942], ["Ga", 0.3333, 0.1667, 0.4942], ["Ga", 0.5, 0.5, 0.4942], ["Ga", 0.6667, 0.8333, 0.4942], ["Ga", 0.5, 0.0, 0.4942], ["Ga", 0.6667, 0.3333, 0.4942], ["Ga", 0.8333, 0.6667, 0.4942], ["Ga", 0.8333, 0.1667, 0.4942], ["N", 0.1667, 0.6667, 0.4804], ["N", 0.3333, 1.0, 0.4804], ["N", 0.1667, 0.1667, 0.4804], ["N", 0.3333, 0.5, 0.4804], ["N", 0.5, 0.8333, 0.4804], ["N", 0.5, 0.3333, 0.4804], ["N", 0.6667, 0.6667, 0.4804], ["N", 0.8333, 1.0, 0.4804], ["N", 0.6667, 0.1667, 0.4804], ["N", 0.8333, 0.5, 0.4804], ["N", 0.0, 0.8333, 0.4804], ["N", 1.0, 0.3333, 0.4804], ["Ga", 0.1667, 0.6667, 0.4381], ["Ga", 0.3333, 1.0, 0.4381], ["Ga", 0.1667, 0.1667, 0.4381], ["Ga", 0.3333, 0.5, 0.4381], ["Ga", 0.5, 0.8333, 0.4381], ["Ga", 0.5, 0.3333, 0.4381], ["Ga", 0.6667, 0.6667, 0.4381], ["Ga", 0.8333, 1.0, 0.4381], ["Ga", 0.6667, 0.1667, 0.4381], ["Ga", 0.8333, 0.5, 0.4381], ["Ga", 0.0, 0.8333, 0.4381], ["Ga", 1.0, 0.3333, 0.4381], ["N", 0.0, 0.5, 0.4242], ["N", 0.1667, 0.8333, 0.4242], ["N", 0.0, 0.0, 0.4242], ["N", 0.1667, 0.3333, 0.4242], ["N", 0.3333, 0.6667, 0.4242], ["N", 0.3333, 0.1667, 0.4242], ["N", 0.5, 0.5, 0.4242], ["N", 0.6667, 0.8333, 0.4242], ["N", 0.5, 0.0, 0.4242], ["N", 0.6667, 0.3333, 0.4242], ["N", 0.8333, 0.6667, 0.4242], ["N", 0.8333, 0.1667, 0.4242], ["Ga", 0.0, 0.5, 0.3819], ["Ga", 0.1667, 0.8333, 0.3819], ["Ga", 0.0, 0.0, 0.3819], ["Ga", 0.1667, 0.3333, 0.3819], ["Ga", 0.3333, 0.6667, 0.3819], ["Ga", 0.3333, 0.1667, 0.3819], ["Ga", 0.5, 0.5, 0.3819], ["Ga", 0.6667, 0.8333, 0.3819], ["Ga", 0.5, 0.0, 0.3819], ["Ga", 0.6667, 0.3333, 0.3819], ["Ga", 0.8333, 0.6667, 0.3819], ["Ga", 0.8333, 0.1667, 0.3819], ["N", 0.1667, 0.6667, 0.3681], ["N", 0.3333, 1.0, 0.3681], ["N", 0.1667, 0.1667, 0.3681], ["N", 0.3333, 0.5, 0.3681], ["N", 0.5, 0.8333, 0.3681], ["N", 0.5, 0.3333, 0.3681], ["N", 0.6667, 0.6667, 0.3681], ["N", 0.8333, 1.0, 0.3681], ["N", 0.6667, 0.1667, 0.3681], ["N", 0.8333, 0.5, 0.3681], ["N", 0.0, 0.8333, 0.3681], ["N", 1.0, 0.3333, 0.3681], ["H", 0.3333, 1.0, 0.346], ["H", 0.1667, 0.1667, 0.346], ["H", 0.3333, 0.5, 0.346], ["H", 0.5, 0.8333, 0.346], ["H", 0.6667, 0.6667, 0.346], ["H", 0.6667, 0.1667, 0.346], ["H", 0.8333, 0.5, 0.346], ["H", 0.0, 0.8333, 0.346], ["H", 1.0, 0.3333, 0.346], ["Ga", 0.001, 0.5031, 0.9999], ["Ga", 0.1698, 0.8352, 0.0013], ["Ga", 0.0003, 0.0005, 0.9997], ["Ga", 0.163, 0.3314, 0.9976], ["Ga", 0.3329, 0.6638, 0.9992], ["Ga", 0.3321, 0.161, 0.0001], ["Ga", 0.4955, 0.4898, 0.9971], ["Ga", 0.6649, 0.8267, 0.0027], ["Ga", 0.4997, 0.9974, 0.0012], ["Ga", 0.669, 0.3258, 0.0004], ["Ga", 0.8276, 0.6585, 0.0019], ["Ga", 0.8332, 0.1626, 0.9999], ["N", 0.1695, 0.667, 0.0139], ["N", 0.3368, 0.0008, 0.0153], ["N", 0.1663, 0.166, 0.0134], ["N", 0.3332, 0.4955, 0.0119], ["N", 0.4989, 0.8294, 0.0144], ["N", 0.5011, 0.3296, 0.0122], ["N", 0.6587, 0.6566, 0.0142], ["N", 0.8332, 0.9947, 0.0141], ["N", 0.6671, 0.1618, 0.0149], ["N", 0.8313, 0.4949, 0.015], ["N", 0.9959, 0.8302, 0.0131], ["N", 0.999, 0.3336, 0.013], ["Ga", 0.1672, 0.6665, 0.056], ["Ga", 0.3344, 0.0007, 0.0567], ["Ga", 0.1667, 0.1672, 0.0557], ["Ga", 0.3335, 0.4992, 0.055], ["Ga", 0.4992, 0.8329, 0.0563], ["Ga", 0.5004, 0.3334, 0.0554], ["Ga", 0.6648, 0.6645, 0.0563], ["Ga", 0.8339, 0.9999, 0.0562], ["Ga", 0.6669, 0.1662, 0.0564], ["Ga", 0.8333, 0.4989, 0.0565], ["Ga", 0.9994, 0.8334, 0.0559], ["Ga", 0.0002, 0.3337, 0.0554], ["N", 0.0, 0.5, 0.07], ["N", 0.1667, 0.8333, 0.07], ["N", 0.0, 0.0, 0.07], ["N", 0.1667, 0.3333, 0.07], ["N", 0.3333, 0.6667, 0.07], ["N", 0.3333, 0.1667, 0.07], ["N", 0.5, 0.5, 0.07], ["N", 0.6667, 0.8333, 0.07], ["N", 0.5, 0.0, 0.07], ["N", 0.6667, 0.3333, 0.07], ["N", 0.8333, 0.6667, 0.07], ["N", 0.8333, 0.1667, 0.07], ["Ga", 0.0, 0.5, 0.1123], ["Ga", 0.1667, 0.8333, 0.1123], ["Ga", 0.0, 0.0, 0.1123], ["Ga", 0.1667, 0.3333, 0.1123], ["Ga", 0.3333, 0.6667, 0.1123], ["Ga", 0.3333, 0.1667, 0.1123], ["Ga", 0.5, 0.5, 0.1123], ["Ga", 0.6667, 0.8333, 0.1123], ["Ga", 0.5, 0.0, 0.1123], ["Ga", 0.6667, 0.3333, 0.1123], ["Ga", 0.8333, 0.6667, 0.1123], ["Ga", 0.8333, 0.1667, 0.1123], ["N", 0.1667, 0.6667, 0.1261], ["N", 0.3333, 1.0, 0.1261], ["N", 0.1667, 0.1667, 0.1261], ["N", 0.3333, 0.5, 0.1261], ["N", 0.5, 0.8333, 0.1261], ["N", 0.5, 0.3333, 0.1261], ["N", 0.6667, 0.6667, 0.1261], ["N", 0.8333, 1.0, 0.1261], ["N", 0.6667, 0.1667, 0.1261], ["N", 0.8333, 0.5, 0.1261], ["N", 0.0, 0.8333, 0.1261], ["N", 1.0, 0.3333, 0.1261], ["Ga", 0.1667, 0.6667, 0.1684], ["Ga", 0.3333, 1.0, 0.1684], ["Ga", 0.1667, 0.1667, 0.1684], ["Ga", 0.3333, 0.5, 0.1684], ["Ga", 0.5, 0.8333, 0.1684], ["Ga", 0.5, 0.3333, 0.1684], ["Ga", 0.6667, 0.6667, 0.1684], ["Ga", 0.8333, 1.0, 0.1684], ["Ga", 0.6667, 0.1667, 0.1684], ["Ga", 0.8333, 0.5, 0.1684], ["Ga", 0.0, 0.8333, 0.1684], ["Ga", 1.0, 0.3333, 0.1684], ["N", 0.0, 0.5, 0.1823], ["N", 0.1667, 0.8333, 0.1823], ["N", 0.0, 0.0, 0.1823], ["N", 0.1667, 0.3333, 0.1823], ["N", 0.3333, 0.6667, 0.1823], ["N", 0.3333, 0.1667, 0.1823], ["N", 0.5, 0.5, 0.1823], ["N", 0.6667, 0.8333, 0.1823], ["N", 0.5, 0.0, 0.1823], ["N", 0.6667, 0.3333, 0.1823], ["N", 0.8333, 0.6667, 0.1823], ["N", 0.8333, 0.1667, 0.1823], ["Ga", 0.0, 0.5, 0.2246], ["Ga", 0.1667, 0.8333, 0.2246], ["Ga", 0.0, 0.0, 0.2246], ["Ga", 0.1667, 0.3333, 0.2246], ["Ga", 0.3333, 0.6667, 0.2246], ["Ga", 0.3333, 0.1667, 0.2246], ["Ga", 0.5, 0.5, 0.2246], ["Ga", 0.6667, 0.8333, 0.2246], ["Ga", 0.5, 0.0, 0.2246], ["Ga", 0.6667, 0.3333, 0.2246], ["Ga", 0.8333, 0.6667, 0.2246], ["Ga", 0.8333, 0.1667, 0.2246], ["N", 0.1667, 0.6667, 0.2384], ["N", 0.3333, 1.0, 0.2384], ["N", 0.1667, 0.1667, 0.2384], ["N", 0.3333, 0.5, 0.2384], ["N", 0.5, 0.8333, 0.2384], ["N", 0.5, 0.3333, 0.2384], ["N", 0.6667, 0.6667, 0.2384], ["N", 0.8333, 1.0, 0.2384], ["N", 0.6667, 0.1667, 0.2384], ["N", 0.8333, 0.5, 0.2384], ["N", 0.0, 0.8333, 0.2384], ["N", 1.0, 0.3333, 0.2384], ["H", 0.3333, 1.0, 0.2604], ["H", 0.1667, 0.1667, 0.2604], ["H", 0.3333, 0.5, 0.2604], ["H", 0.5, 0.8333, 0.2604], ["H", 0.6667, 0.6667, 0.2604], ["H", 0.6667, 0.1667, 0.2604], ["H", 0.8333, 0.5, 0.2604], ["H", 0.0, 0.8333, 0.2604], ["H", 1.0, 0.3333, 0.2604], ["Al", 0.5193, 0.8362, 0.9459], ["O", 0.1004, 0.7669, 0.7467], ["O", 0.0477, 0.825, 0.6968], ["Mg", 0.6538, 0.1393, 0.8344], ["O", 0.2368, 0.4238, 0.7775], ["O", 0.9022, 0.6403, 0.8146], ["O", 0.1908, 0.8761, 0.9634], ["Mg", 0.4998, 0.3403, 0.7665], ["Al", 0.87, 0.5794, 0.85], ["Mg", 0.7938, 0.836, 0.8511], ["O", 0.4307, 0.7279, 0.8585], ["Al", 0.792, 0.1145, 0.8897], ["O", 0.5016, 0.7182, 0.7829], ["Al", 0.9284, 0.7609, 0.7305], ["O", 0.97, 0.3026, 0.8049], ["O", 0.9336, 0.1208, 0.9098], ["O", 0.6494, 0.7929, 0.9619], ["Al", 0.7541, 0.6248, 0.7964], ["Al", 0.2246, 0.0648, 0.7844], ["Al", 0.5346, 0.3677, 0.6555], ["Mg", 0.1322, 0.2304, 0.7572], ["O", 0.7016, 0.3126, 0.9606], ["O", 0.3737, 0.4053, 0.8463], ["O", 0.0214, 0.4813, 0.7462], ["Al", 0.34, 0.5359, 0.8625], ["Al", 0.0347, 0.7326, 0.7853], ["O", 0.7113, 0.94, 0.8699], ["O", 0.113, 0.5892, 0.6975], ["O", 0.6622, 0.3324, 0.6441], ["O", 0.4812, 0.725, 0.9145], ["O", 0.545, 0.4072, 0.6922], ["Al", 0.6949, 0.4464, 0.7135], ["Al", 0.9939, 0.09, 0.8222], ["Al", 0.1598, 0.0042, 0.7155], ["Mg", 0.7974, 0.2973, 0.6666], ["Mg", 0.5026, 0.8415, 0.7369], ["O", 0.8668, 0.6981, 0.7663], ["O", 0.9523, 0.7452, 0.8674], ["O", 0.1307, 0.29, 0.6446], ["Mg", 0.9739, 0.6188, 0.6741], ["O", 0.2057, 0.7918, 0.8468], ["O", 0.9694, 0.9839, 0.6434], ["O", 0.9782, 0.299, 0.6896], ["Al", 0.1554, 0.9944, 0.9429], ["Al", 0.0414, 0.8976, 0.6626], ["O", 0.1929, 0.5006, 0.839], ["Al", 0.9718, 0.418, 0.7119], ["Al", 0.3017, 0.591, 0.9215], ["Al", 0.1595, 0.652, 0.7337], ["O", 0.1903, 0.6416, 0.9094], ["O", 0.1407, 0.1583, 0.7978], ["O", 0.4933, 0.9984, 0.6455], ["O", 0.929, 0.1653, 0.7511], ["Al", 0.4456, 0.4826, 0.7069], ["Mg", 0.7026, 0.6844, 0.6726], ["Al", 0.6513, 0.6432, 0.9434], ["Al", 0.6473, 0.0067, 0.6712], ["O", 0.2534, 0.0563, 0.8637], ["Al", 0.9003, 0.7219, 0.9042], ["O", 0.5561, 0.2255, 0.8531], ["O", 0.9846, 0.482, 0.6465], ["O", 0.3205, 0.1535, 0.9603], ["O", 0.0139, 0.023, 0.9581], ["O", 0.489, 0.0066, 0.7488], ["O", 0.6888, 0.1725, 0.7911], ["Mg", 0.9422, 0.124, 0.6685], ["Al", 0.3878, 0.8582, 0.8456], ["Al", 0.3829, 0.286, 0.933], ["O", 0.6501, 0.9713, 0.9203], ["O", 0.4691, 0.2456, 0.9053], ["O", 0.6978, 0.9057, 0.7527], ["O", 0.2031, 0.1773, 0.9179], ["O", 0.7808, 0.9943, 0.6946], ["Al", 0.233, 0.2474, 0.6675], ["O", 0.0759, 0.2342, 0.8476], ["Al", 0.4248, 0.1128, 0.8768], ["O", 0.6078, 0.4607, 0.7973], ["O", 0.1555, 0.3356, 0.9583], ["Mg", 0.6793, 0.3535, 0.8892], ["Al", 0.112, 0.8991, 0.8462], ["O", 0.3611, 0.2368, 0.6456], ["Al", 0.5069, 0.0663, 0.7847], ["O", 0.7779, 0.6324, 0.7107], ["O", 0.8322, 0.5392, 0.9125], ["O", 0.9904, 0.5493, 0.9621], ["Al", 0.9877, 0.3377, 0.8436], ["Al", 0.8427, 0.0019, 0.7302], ["Al", 0.6776, 0.8432, 0.7889], ["O", 0.1322, 0.0847, 0.6844], ["O", 0.7899, 0.1335, 0.6458], ["O", 0.969, 0.4933, 0.85], ["O", 0.8252, 0.2112, 0.8572], ["O", 0.3204, 0.6626, 0.741], ["O", 0.4081, 0.1534, 0.7883], ["Al", 0.465, 0.7257, 0.6692], ["Al", 0.6851, 0.1412, 0.9428], ["O", 0.7293, 0.2203, 0.9084], ["Mg", 0.542, 0.3875, 0.8363], ["O", 0.701, 0.5006, 0.8609], ["O", 0.318, 0.63, 0.6474], ["O", 0.9894, 0.9606, 0.8432], ["O", 0.5285, 0.6538, 0.6942], ["Al", 0.1296, 0.6196, 0.8342], ["O", 0.9623, 0.9378, 0.731], ["O", 0.0565, 0.8485, 0.9196], ["O", 0.355, 0.6847, 0.9596], ["O", 0.4807, 0.9639, 0.8166], ["O", 0.8849, 0.7128, 0.6499], ["O", 0.2191, 0.1112, 0.7472], ["O", 0.4526, 0.4762, 0.7445], ["O", 0.2827, 0.3858, 0.6914], ["O", 0.6347, 0.1386, 0.6925], ["O", 0.7635, 0.7523, 0.9155], ["O", 0.1327, 0.9033, 0.8027], ["Al", 0.8392, 0.165, 0.7835], ["O", 0.4618, 0.9657, 0.8773], ["O", 0.8238, 0.1323, 0.9612], ["O", 0.4939, 0.47, 0.9516], ["Mg", 0.2274, 0.3522, 0.8169], ["O", 0.5292, 0.9942, 0.9618], ["O", 0.7249, 0.7508, 0.813], ["O", 0.1245, 0.6409, 0.7969], ["O", 0.5956, 0.2979, 0.736], ["Al", 0.3854, 0.5736, 0.7634], ["Mg", 0.1452, 0.4614, 0.6672], ["Al", 0.0644, 0.1908, 0.9362], ["O", 0.3424, 0.0335, 0.7018], ["O", 0.625, 0.8316, 0.6489], ["Al", 0.8229, 0.4864, 0.9481], ["Al", 0.5189, 0.1253, 0.7199], ["Mg", 0.0853, 0.4646, 0.7821], ["Mg", 0.1234, 0.7158, 0.9368], ["Mg", 0.2148, 0.2221, 0.8747], ["O", 0.8329, 0.4359, 0.698], ["O", 0.4542, 0.8579, 0.6894], ["O", 0.7697, 0.6061, 0.9635], ["O", 0.5643, 0.5298, 0.6431], ["Al", 0.5466, 0.8577, 0.8874], ["O", 0.2979, 0.4622, 0.8975], ["Al", 0.3586, 0.9409, 0.6715], ["O", 0.8238, 0.0195, 0.8043], ["O", 0.1942, 0.8827, 0.6488], ["Mg", 0.8141, 0.9474, 0.9345]]}, "definitions": "The barrier for holes is the channel's valence edge less the insulator's, and that for electrons is the insulator's conduction edge less the channel's. By our own rule, the glass's valence edge passes over one filled level for every 20 anions, which in oxides usually puts it 0.2 to 0.7 eV under the highest, and with nitrogen can put it further. Its conduction edge passes over up to as many empty levels that are spread over fewer than ten atoms.", "run_times": ["r²SCAN and HSE06 on the channel's crystal (4 atoms): 11 s on 16 vCPUs (Intel Xeon).", "melt, quench and vibrations of the glass with PET-MAD, 6 runs (127 atoms): 1,155 to 2,069 s each on 4 vCPUs (AMD EPYC, Intel Xeon).", "r²SCAN relaxation of the glass in the DFT code, 6 runs (127 atoms): 81 to 301 s each on 16 vCPUs (AMD EPYC, Intel Xeon).", "levels of the glass in the DFT code, once with HSE06 and twice with dielectric-dependent PBE0, 6 runs (127 atoms): 262 to 543 s each on 16 vCPUs (Intel Xeon).", "melt and quench of the insulator on the channel with PET-MAD, 10 runs (311 atoms): 880 to 2,045 s each on 16 vCPUs (AMD EPYC, Intel Xeon).", "r²SCAN relaxation of the stack in the DFT code, 10 runs (401 atoms): 300 to 602 s each on 16 vCPUs (AMD EPYC, Intel Xeon)."]}